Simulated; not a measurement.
{"formula": "Sr6PuO8", "space_group": "Fm-3m", "property": "effective masses", "method": {"name": "r²SCAN without spin–orbit coupling or phonons, as the bare bands' conductivity masses, averaged over each edge's carriers at 300 K", "program": "The DFT code and BoltzTraP2 26.3.1"}, "notes": ["The distance to the next band is the least at one k-point, among the states within 0.1 eV of the edge.", "The masses are averaged over magnetic domains.", "The moments are held in their order, which a real crystal may have lost at 300 K. Another order, even of nearly the same energy, can halve or double a heavy mass.", "Values are capped at 50 mₑ. A heavier mass is only rough, and the interpolation's noise can make it far too light.", "In reality an actinide's 5f bands are much changed by spin–orbit coupling and by correlation, which are left out, so the figures for any edge that is made of them are only a rough guide.", "The remaining notes are on the crystal's structure and ground state.", "A partly filled 5f shell has several states in r²SCAN, and a calculation can end in one that is up to 0.1 eV per atom above the lowest, with another gap and another ranking of the magnetic orders.", "r²SCAN puts the filled 5f levels of plutonium too high and the empty ones too low, so the real gap may be much wider than r²SCAN's, as it was by 1.5 to 2 eV in our tests of three dioxides.", "With spin–orbit coupling a gap in r²SCAN is usually too narrow, so it needn't be nearer the real one than the gap without.", "r²SCAN can choose the wrong magnetic order, or give one to a crystal that really has none."], "caution": "Some of these results are doubtful; see the notes after them.", "values": {"electron_mass_mₑ": 4.2, "electron_density_of_states_mass_mₑ": 8.4, "effective_density_of_conduction_states_at_300_K_per_cm3": 6.1e+20, "distance_to_the_next_conduction_band_of_its_spin_eV": 0.0, "hole_mass_mₑ": "over 50", "hole_density_of_states_mass_mₑ": 18, "effective_density_of_valence_states_at_300_K_per_cm3": 1.9e+21, "distance_to_the_next_valence_band_of_its_spin_eV": 0.33}, "structure": {"cell": {"a": 10.253}, "sites": [["Sr", "24d", 0, 0.25, 0.25], ["Pu", "4a", 0, 0, 0], ["O", "8c", 0.25, 0.25, 0.25], ["O", "24e", 0.2181, 0, 0]], "relaxed_in": "r²SCAN", "starting_structure": "a calculated one from the Alexandria database"}, "ground_state": {"method": "r²SCAN", "program": "dft", "energy_above_hull_meV_per_atom": 39, "magnetic_order": "antiferromagnetic", "kind_of_order_is_decided_in_this_method": false}, "notes_on_the_results": {"notes": ["Holes: 230 mₑ in all directions. Their density-of-states mass, with all bands and valleys, is 18.2 mₑ. At the edge's own wavevector, the next band of its spin lies 0.33 eV lower. Among the states within 0.1 eV of the edge, that vertical distance is no smaller.", "The gap of these bands, 1.11 eV, is well under HSE06's, 3.63, so their edges may be other states than the real ones, or have other shapes.", "The magnetic cell is twice as large as the crystal's primitive cell. That folds the bands, so the next band can be the same one, brought from another wavevector.", "The remaining notes are on the crystal's structure and ground state.", "The ground state's moments on plutonium are the spins alone, without the orbital moments that spin–orbit coupling brings. The real moments on plutonium, and their order, may be quite different, or they may vanish.", "The magnetic order is undecided, since the lowest states are too close to rank with confidence. The spins lie 7.3 Å or more apart and hardly couple, so they would be paramagnetic at all but the lowest temperatures.", "The gap depends on the order: in r²SCAN and on the same k-points, another state, with a net moment of 4.0 μB per formula unit, has a gap that is 0.11 eV narrower."], "on_the_method": {"known_error": "We have no test on magnets or on bands as narrow as its electrons' and holes', whose masses depend strongly on the functional, and whose real carriers often hop as small polarons."}}, "run_times": {"this_property": ["r²SCAN single point with band energies, 7 runs (30 atoms, 108 k-points, spin-polarised): from 35 s (bands at 1 k-point) to 4.2 min (bands at 320 k-points) on 16 vCPUs (Intel Xeon), summing to 15 min.", "BoltzTraP2, band interpolation and Boltzmann transport (30 atoms, 14 bands, 221 irreducible k-points): 9 s on 4 vCPUs (AMD EPYC).", "Together these used 4.0 vCPU-hours."]}}